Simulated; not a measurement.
{"material": "amorphous Hf₈₅Si₁₅ oxynitride with 42% N", "nominal_atomic_percent": {"Hf": 32.04, "N": 26.17, "O": 36.14, "Si": 5.65}, "how_its_cells_were_made": "The learned potential PET-MAD-S 1.6 cooled 6 melts of about 100 atoms (starting temperature 4400 to 4500 K) at 97 to 300 K/ps, with its pressure corrected to DFT's, to 45% of their starting temperature, and then to 300 K in a few ps. VASP, in r²SCAN+rVV10 without spin, then relaxed each glass's atoms and volume at 0 K. Springs kept the hot anions from pairing. So fast a quench leaves more disorder than a real glass has, and the composition may really crystallise or unmix.", "cell": "Number 6 of 6. One cell's values scatter about the glass's.", "atoms_in_the_cell": {"Hf": 32, "N": 26, "O": 37, "Si": 6}, "structure": {"method": "A learned potential's quench, last relaxed in r²SCAN+rVV10 by our DFT code.", "cubic_cell_side_angstrom": 10.827, "positions_angstrom": {"Hf": [[10.05, 5.96, 5.43], [1.41, 0.31, 5.74], [8.3, 5.05, 7.93], [5.12, 8.02, 7.89], [4.56, 0.42, 5.72], [9.7, 2.58, 5.55], [7.37, 10.66, 7.4], [8.62, 8.6, 2.51], [4.82, 9.14, 3.22], [10.26, 0.56, 2.68], [10.11, 0.97, 8.31], [8.54, 5.94, 0.26], [7.31, 7.94, 5.35], [0.15, 3.05, 0.37], [1.13, 3.81, 7.17], [6.15, 6.26, 2.39], [2.43, 0.89, 0.15], [4.12, 5.97, 4.66], [1.86, 9.64, 8.73], [2.81, 4.4, 9.64], [1.71, 2.83, 3.66], [4.9, 3.16, 7.35], [0.7, 5.93, 1.78], [1.61, 8.26, 3.92], [3.6, 7.19, 0.76], [9.07, 8.36, 8.57], [0.58, 6.45, 9.03], [6.24, 8.85, 10.77], [8.35, 0.86, 0.05], [6.86, 4.4, 5.19], [0.51, 8.96, 0.67], [5.99, 3.97, 0.14]], "N": [[8.68, 1.3, 6.81], [9.33, 6.37, 9.21], [0.17, 1.5, 4.29], [0.49, 9.43, 5.07], [9.84, 4.26, 6.92], [10.62, 7.33, 6.9], [0.22, 8.46, 9.5], [2.29, 9.69, 10.77], [9.28, 2.21, 1.64], [1.97, 6.07, 10.72], [4.12, 7.07, 2.98], [7.42, 7.51, 1.03], [4.59, 6.35, 6.76], [3.02, 8.17, 7.98], [5.5, 1.26, 7.66], [4.9, 5.54, 0.83], [5.83, 9.35, 6.37], [8.64, 10.48, 9.11], [5.24, 2.69, 5.33], [7.5, 4.61, 1.68], [6.73, 8.39, 3.38], [8.66, 9.13, 6.57], [2.03, 5.6, 7.78], [8.04, 6.1, 6.21], [5.55, 0.16, 3.84], [8.43, 3.58, 4.17]], "O": [[9.06, 7.54, 4.19], [4.69, 9.04, 1.25], [4.79, 3.93, 9.34], [2.85, 1.46, 4.94], [1.19, 0.83, 9.4], [2.93, 3.13, 7.81], [4.22, 1.23, 10.26], [1.8, 7.76, 1.86], [3.62, 2.49, 2.7], [5.96, 10.28, 9.33], [2.22, 2.99, 0.03], [7.07, 8.07, 8.86], [1.03, 1.3, 1.6], [10.19, 4.85, 0.63], [0.19, 10.07, 7.44], [10.0, 7.29, 1.29], [6.75, 3.97, 7.18], [2.91, 10.72, 7.02], [0.67, 4.0, 5.13], [2.46, 7.01, 5.42], [6.9, 10.58, 1.25], [7.32, 4.83, 9.82], [6.2, 6.26, 4.56], [6.67, 1.9, 10.16], [5.43, 4.41, 3.5], [9.59, 10.21, 0.84], [9.64, 2.13, 9.89], [0.51, 6.43, 3.74], [4.79, 7.72, 9.97], [8.35, 10.73, 3.3], [1.02, 3.99, 2.2], [0.54, 1.84, 6.89], [0.07, 9.4, 2.68], [6.83, 2.09, 2.45], [0.66, 4.07, 9.22], [3.16, 4.18, 4.49], [3.12, 9.6, 4.29]], "Si": [[8.11, 3.19, 2.49], [2.91, 6.81, 7.02], [10.37, 8.91, 6.3], [5.5, 1.01, 9.36], [4.43, 3.17, 3.91], [6.83, 0.47, 2.82]]}}, "density": {"method": "The volume that VASP's r²SCAN+rVV10 gave after the learned potential's quench.", "known_error": "It was 4% from the measured density (root mean square) in 45 oxide glasses and dense films.", "g_per_cm3": 8.94}, "thermal_conductivity": {"method": "Calculated by the harmonic theory of Allen and Feldman, in r²SCAN+rVV10 without spin, by our plane-wave PAW DFT code. That relaxed the cell's atoms again at its volume, to 0.003 eV/Å, and found its force constants by perturbation theory, at 500 eV and Γ. They were interpolated to 4×4×4 wavevectors, with the long-ranged forces of the Born charges. A mode's diffusivity sums its couplings to the others by the heat flux, and we gave that sum's delta function a Gaussian's standard deviation of 1.2 meV, which is four spacings of the lower half of the modes. The modes have Bose–Einstein statistics, and the structure is frozen at every temperature. Anharmonicity, the long free paths of sound waves, any electrons' heat and a film's interfaces are left out.", "known_error": "It usually reads low, and it failed its check on films. For about 55 bulk oxide glasses at room temperature, it gave a median 0.8 of the measured value, and 0.65 to 1.1 for eight in ten. About a quarter of those were measured as diffusivities, which we multiplied by our own heat capacities. For 19 oxide and nitride films the median was 0.8 too, but that range was 0.5 to 1.6, and it predicted the changes between one laboratory's films no better than assuming none. In–Zn and In–Ga–Zn oxides read 0.45 to 0.75, and no oxide of Hf or Zr could be checked. Other temperatures are nearly unchecked, and the cold values can be much lower still, as Si₃N₄'s was at 100 K.", "cautions": ["Some of these results are doubtful; see the notes after them."], "at_300_k_w_per_m_k": 0.784, "along_x_y_and_z_at_300_k_w_per_m_k": [0.781, 0.762, 0.808], "by_temperature_w_per_m_k": {"100 K": 0.397, "150 K": 0.531, "200 K": 0.639, "250 K": 0.722, "300 K": 0.784, "400 K": 0.864, "500 K": 0.91, "600 K": 0.938}, "notes_on_the_results": {"cautions": ["In this cell, some interpolated modes away from Γ are imaginary, and are left out."]}}, "dielectric_response": {"method": "Perturbation theory in r²SCAN+rVV10 by our DFT code, on a shifted 2×2×2 mesh, with the ions' part from the harmonic modes at Γ. One soft mode can dominate that part in a cell.", "known_error": "These weren't themselves checked against measurements. In 356 oxide cells both constants were a median 2% above those of a method in VASP, whose static constant erred by about 25% against measured oxides. That one was 1.6 to 1.8 times too high for five of nine films with much La or Zr, and only 0.4 to 0.6 of the four highest measured constants, those of Nb₂O₅, SrTa₂O₆, LaLuO₃ and a bismuth borate.", "electronic_dielectric_constant": 5.33, "static_dielectric_constant": 20.8, "mean_born_charges_e": {"Hf": 4.83, "N": -3.1, "O": -2.57, "Si": 3.53}}, "notes_on_the_results": {"remarks": ["2 of the 6 melts showed Bragg peaks at first, and ended amorphous only when cooled again, faster."]}, "run_times": ["r²SCAN+rVV10 relaxation, perturbation theory with a field and Allen–Feldman sums in our DFT code (101 atoms): 897 s on 16 vCPUs (AMD EPYC)."]}